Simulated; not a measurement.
{"formula": "K2Mn3V2O8(OH)2", "space_group": "C2/m", "property": "Bader charges", "method": {"name": "r²SCAN+U (U = 1.7 eV on Mn and 1 eV on V), with Bader's analysis of the density", "program": "our DFT code", "known_error": "In our tests on over 100 crystals, our DFT code's and VASP's mean charges of an element differed by 0.01 e in the median, and by about 0.3 e at most, in perchlorates, where our DFT code's match a calculation with all the electrons."}, "notes": ["Sites are numbered by element in the order of the structure's list, and are given only where an element's atoms differ by 0.05 e or more.", "A Bader charge is not an oxidation state: in a salt it's usually smaller, and in an alloy it also counts how the atoms share the space.", "Our own script averages the atoms' charges, and gives any maximum of the density on a bond between two like atoms of a non-metal or metalloid to those atoms.", "The remaining notes are on the crystal's structure and ground state.", "In our tests on oxides of divalent Mn or Ni, the gap in r²SCAN with a U was mostly too narrow, by up to 1.8 eV.", "r²SCAN+U can choose the wrong magnetic order, or give one to a crystal that really has none."], "values": {"mean_charges_e": {"K": 0.86, "Mn": 1.58, "V": 2.25, "O": -1.22, "H": 0.61}, "charges_of_unlike_sites_e": {"O1": -1.37, "O2": -1.11, "O3": -1.21, "O4": -1.21}, "mean_basin_volumes_Å3": {"K": 19.3, "Mn": 9.7, "V": 7.6, "O": 15.5, "H": 1.9}}, "structure": {"cell": {"a": 15.178, "b": 6.135, "c": 5.374, "beta": 105.13}, "sites": [["K", "4i", 0.2362, 0, 0.2937], ["Mn", "2a", 0, 0, 0], ["Mn", "4h", 0, 0.2655, 0.5], ["V", "4i", 0.379, 0, 0.9076], ["O", "4i", 0.0728, 0, 0.7168], ["O", "4i", 0.2641, 0, 0.8178], ["O", "4i", 0.4147, 0, 0.2436], ["O", "8j", 0.0845, 0.2677, 0.2211], ["H", "4i", 0.1392, 0, 0.7531]], "relaxed_in": "r²SCAN+U (U = 1.7 eV on Mn and 1 eV on V)", "starting_structure": "a measured one from the Crystallography Open Database"}, "ground_state": {"method": "r²SCAN+U", "program": "our DFT code", "energy_above_hull_meV_per_atom": 0, "magnetic_order": "antiferromagnetic"}, "run_times": {"this_property": ["Our DFT code, r²SCAN+U single point with Bader charges (38 atoms, 100 k-points, spin-polarised): 73 s on 16 vCPUs (AMD EPYC)."]}}